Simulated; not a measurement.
{"formula": "Sr4GaRuO8", "space_group": "Cmmm", "property": "relaxed structure and formation energy", "method": {"name": "r²SCAN", "program": "dft", "known_error": "On oxides and halides in our tests, it missed measured formation enthalpies by 0.07 eV per atom and volumes by 1% on average. Its competing phases and elements may have used any of our builds. Put on one zero, their energies agreed within 0.13 meV per atom in nine of ten, but about one magnetic run in fifty ended in another state."}, "notes": ["A learned potential took the relaxation's first steps, and DFT finished it. No distortion of lower symmetry was looked for, except any that an order of spins or orbitals brings, so the crystal may be unstable against one.", "The hull is built from a list of measured and predicted phases of these elements, in the same method. Most of those were relaxed by a learned potential and then loosely by DFT, which in a few left the potential's cell as it was.", "In our tests the cohesive energies of 22 transition metals missed by 0.4 eV per atom on average, and a compound carries its elements' errors in proportion.", "A label such as Sr1 counts that element's sites, in the structure's order.", "Our list of phases has no other structure of this formula, so none was compared.", "Its gap is called direct or indirect in the zone of the magnetic cell, which is twice as large as the crystal's primitive cell and folds its bands.", "The calculation leaves out spin–orbit coupling, which is strong on Ru, and can change or remove the moments, and with them the order and any gap.", "r²SCAN can choose the wrong magnetic order, or give one to a crystal that really has none."], "caution": "Some of these results are doubtful; see the notes after them.", "structure": {"cell": {"a": 5.528, "b": 12.47, "c": 5.527}, "sites": [["Sr", "4i", 0, 0.3541, 0], ["Sr", "4j", 0, 0.1432, 0.5], ["Ga", "2a", 0, 0, 0], ["Ru", "2c", 0.5, 0, 0.5], ["O", "4i", 0, 0.1575, 0], ["O", "4j", 0, 0.3404, 0.5], ["O", "8o", 0.2532, 0, 0.254]], "relaxed_in": "r²SCAN", "before_relaxation": {"source": "a guess, made by putting other elements into another crystal's structure, and relaxing or resizing it with learned potentials", "space_group": "Cmmm", "cell": {"a": 5.521, "b": 12.459, "c": 5.522}, "sites": [["Sr", "4i", 0, 0.3543, 0], ["Sr", "4j", 0, 0.143, 0.5], ["Ga", "2a", 0, 0, 0], ["Ru", "2c", 0.5, 0, 0.5], ["O", "4i", 0, 0.1572, 0], ["O", "4j", 0, 0.3404, 0.5], ["O", "8o", 0.2532, 0, 0.2535]]}}, "values": {"formation_energy_eV_per_atom": -2.536, "energy_above_hull_meV_per_atom": 0, "cohesive_energy_eV_per_atom": 5.32, "band_gap_eV": 1.47, "gap_is_direct": false, "least_direct_gap_eV": 1.57, "density_g_per_cm3": 5.66, "volume_Å3_per_atom": 13.61, "magnetic_order": "antiferromagnetic", "kind_of_order_is_decided_in_this_method": true, "net_moment_μB_per_formula_unit": 0.0, "dimensions_of_bonding": 3, "is_polar": false, "nearest_neighbours_Å": {"Ru–O": 1.93, "Ga–O": 1.96, "Sr–O": 2.45}, "neighbours": {"Sr1 and Sr2": "9 O at 2.45 to 2.77 Å", "Ga": "6 O (2 at 1.96 and 4 at 1.98 Å) [GaO₆ octahedron]", "Ru": "6 O (4 at 1.93 and 2 at 1.99 Å) [RuO₆ octahedron]", "O1": "1 Ga at 1.96 Å and 5 Sr (1 at 2.45 and 4 at 2.77 Å)", "O2": "1 Ru at 1.99 Å and 5 Sr (1 at 2.46 and 4 at 2.77 Å)", "O3": "1 Ru at 1.93 Å, 1 Ga at 1.98 Å (Ru–O–Ga 180°) and 4 Sr (2 at 2.65 and 2 at 2.67 Å)"}, "shortest_distances_of_other_pairs_Å": {"Sr–Ga": 3.29, "Sr–Ru": 3.29, "Sr–Sr": 3.57, "Ga–Ru": 3.91}, "lowest_mixture_of_other_formulas": [{"formula": "Sr4Ru2O9", "space_group": "P321", "share_of_atoms": 0.536, "formation_energy_eV_per_atom": -2.319, "structure_is_from": "the Materials Project"}, {"formula": "Sr4Ga2O7", "space_group": "P2_1/c", "share_of_atoms": 0.464, "formation_energy_eV_per_atom": -2.713, "structure_is_by_analogy": true}], "energy_above_that_mixture_meV_per_atom": -34}, "notes_on_the_results": {"notes": ["Through its 9 O, Sr1 shares faces with 5 Sr, 2 Ga and 2 Ru, edges with 4 Sr, and corners with 8 Sr and 1 Ga. Through its 9 O, Sr2 shares faces with 5 Sr, 2 Ga and 2 Ru, edges with 4 Sr, and corners with 8 Sr and 1 Ru. Through its 6 O, Ga shares faces with 8 Sr, and corners with 2 Sr and 4 Ru. Through its 6 O, Ru shares faces with 8 Sr, and corners with 2 Sr and 4 Ga.", "The formation energy is relative to fcc Sr (ferromagnetic in r²SCAN, unlike the real metal; the moments lower that metal by about 8 meV per Sr atom), α-Ga, hcp Ru and O₂ molecules.", "The relaxed crystal is itself among the listed phases, one built by analogy with a form of Sr₄FeRuO₈.", "Without a U, the gap in r²SCAN of a compound with moments on an open d shell can be several times too narrow."]}, "run_times": {"relaxation_and_ground_state": ["The learned potential PET-MAD, first guess at the structure, which DFT may not use (14 atoms): 10 s on 4 vCPUs (Intel Xeon).", "r²SCAN single point, 10 runs: from 6 s (14 atoms, 36 k-points, light settings) to 16 s (28 atoms, 24 k-points, spin-polarised, light settings) on 4 vCPUs (AMD EPYC), summing to 2.1 min.", "r²SCAN single point, 4 runs (spin-polarised): from 5 s (28 atoms, 24 k-points, light settings) to 24 s (28 atoms, 128 k-points) on 16 vCPUs (AMD EPYC), summing to 51 s.", "r²SCAN relaxation (14 atoms, 48 k-points, spin-polarised, 5 steps): 10 s on 16 vCPUs (AMD EPYC).", "r²SCAN single point with band energies, 3 runs (28 atoms, 128 k-points, spin-polarised): from 28 s (bands at 15 k-points) to 37 s (bands at 62 k-points) on 16 vCPUs (AMD EPYC), summing to 96 s.", "Together these used 51 vCPU-minutes."]}}